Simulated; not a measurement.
{"material": "amorphous Al₈₉Nb₁₁ oxide", "nominal_atomic_percent": {"Al": 34.1, "Nb": 4.21, "O": 61.69}, "how_its_cells_were_made": "The learned potential PET-MAD-S 1.6 cooled 6 melts of about 99 atoms (starting temperature 3100 to 3500 K) at 68 to 76 K/ps, with its pressure corrected to DFT's, to 45% of their starting temperature, and then to 300 K in a few ps. VASP, in r²SCAN+rVV10 without spin, then relaxed each glass's atoms and volume at 0 K. Springs kept the hot anions from pairing. So fast a quench leaves more disorder than a real glass has, and the composition may really crystallise or unmix.", "cell": "Number 6 of 6. One cell's values scatter about the glass's.", "atoms_in_the_cell": {"Al": 34, "Nb": 4, "O": 61}, "structure": {"method": "A learned potential's quench, last relaxed in r²SCAN+rVV10 by our DFT code.", "cubic_cell_side_angstrom": 10.26, "positions_angstrom": {"Al": [[3.77, 0.38, 2.91], [9.12, 2.48, 2.3], [8.74, 7.34, 8.22], [6.41, 4.17, 5.29], [0.7, 5.22, 7.86], [7.57, 8.54, 0.03], [0.3, 4.23, 4.92], [5.01, 1.74, 9.41], [5.6, 7.57, 7.76], [8.32, 4.38, 7.38], [3.3, 4.1, 5.76], [2.49, 3.45, 8.85], [2.02, 1.83, 6.29], [2.45, 8.19, 7.26], [2.64, 3.7, 1.24], [6.72, 0.55, 1.65], [0.93, 1.69, 3.72], [0.97, 8.12, 9.5], [4.78, 8.39, 5.01], [2.12, 6.89, 4.7], [5.06, 1.32, 5.24], [1.86, 0.71, 9.47], [5.2, 4.53, 8.05], [9.97, 10.06, 1.06], [5.45, 8.18, 1.98], [4.28, 9.2, 9.62], [8.2, 8.59, 2.97], [2.39, 8.26, 1.47], [7.47, 3.55, 10.08], [3.91, 6.24, 10.13], [10.02, 2.63, 9.57], [4.47, 5.74, 3.14], [7.41, 5.91, 2.41], [7.62, 7.07, 5.53]], "Nb": [[7.58, 1.36, 7.24], [5.84, 3.14, 2.38], [0.5, 6.17, 2.29], [9.98, 9.46, 5.83]], "O": [[1.39, 4.56, 2.11], [3.28, 5.4, 4.44], [3.82, 9.16, 2.01], [8.86, 7.86, 6.54], [9.02, 3.16, 0.69], [1.41, 9.48, 0.59], [1.75, 3.21, 5.13], [2.3, 2.38, 0.18], [1.39, 6.92, 8.13], [4.99, 4.5, 6.3], [8.93, 9.52, 4.41], [5.77, 9.13, 0.31], [3.22, 7.87, 10.11], [6.3, 0.95, 8.5], [9.1, 0.25, 7.19], [4.33, 3.14, 8.65], [8.57, 2.77, 8.52], [5.1, 1.28, 2.2], [9.08, 5.45, 2.23], [6.53, 0.66, 5.89], [2.02, 7.46, 3.02], [6.62, 9.44, 2.8], [4.62, 6.49, 1.47], [1.14, 8.23, 5.76], [4.36, 10.09, 4.55], [4.27, 8.69, 7.92], [9.18, 5.69, 8.35], [7.48, 5.43, 6.07], [5.66, 2.76, 4.34], [0.76, 3.99, 9.12], [7.18, 7.39, 1.42], [6.2, 2.31, 0.37], [6.84, 4.41, 8.64], [8.11, 10.13, 0.72], [2.43, 4.55, 7.28], [4.83, 6.18, 8.6], [0.92, 0.77, 5.33], [9.69, 8.49, 2.07], [0.63, 5.88, 4.39], [1.85, 1.87, 8.0], [10.15, 1.04, 2.38], [6.1, 7.84, 6.09], [4.12, 3.97, 2.24], [3.74, 2.14, 6.02], [1.14, 6.95, 0.69], [9.98, 4.34, 6.54], [6.84, 4.49, 1.3], [9.41, 8.29, 9.52], [5.04, 7.41, 3.61], [1.65, 9.41, 8.32], [7.47, 3.05, 6.29], [7.86, 7.08, 3.83], [0.1, 0.96, 9.88], [3.74, 0.55, 9.63], [7.49, 1.96, 2.57], [3.38, 7.63, 5.8], [6.19, 4.97, 3.56], [2.5, 1.48, 3.06], [3.04, 4.78, 10.13], [9.89, 3.06, 3.78], [7.09, 7.8, 8.69]]}}, "density": {"method": "The volume that VASP's r²SCAN+rVV10 gave after the learned potential's quench.", "known_error": "It was 4% from the measured density (root mean square) in 45 oxide glasses and dense films.", "g_per_cm3": 3.48}, "thermal_conductivity": {"method": "Calculated by the harmonic theory of Allen and Feldman, in r²SCAN+rVV10 without spin, by our plane-wave PAW DFT code. That relaxed the cell's atoms again at its volume, to 0.003 eV/Å, and found its force constants by perturbation theory, at 500 eV and Γ. They were interpolated to 4×4×4 wavevectors, with the long-ranged forces of the Born charges. A mode's diffusivity sums its couplings to the others by the heat flux, and we gave that sum's delta function a Gaussian's standard deviation of 1.5 meV, which is four spacings of the lower half of the modes. The modes have Bose–Einstein statistics, and the structure is frozen at every temperature. Anharmonicity, the long free paths of sound waves, any electrons' heat and a film's interfaces are left out.", "known_error": "It usually reads low, and it failed its check on films. For about 55 bulk oxide glasses at room temperature, it gave a median 0.8 of the measured value, and 0.65 to 1.1 for eight in ten. About a quarter of those were measured as diffusivities, which we multiplied by our own heat capacities. For 19 oxide and nitride films the median was 0.8 too, but that range was 0.5 to 1.6, and it predicted the changes between one laboratory's films no better than assuming none. In–Zn and In–Ga–Zn oxides read 0.45 to 0.75, and no oxide of Hf or Zr could be checked. Other temperatures are nearly unchecked, and the cold values can be much lower still, as Si₃N₄'s was at 100 K.", "at_300_k_w_per_m_k": 1.37, "along_x_y_and_z_at_300_k_w_per_m_k": [1.43, 1.3, 1.37], "by_temperature_w_per_m_k": {"100 K": 0.503, "150 K": 0.811, "200 K": 1.05, "250 K": 1.23, "300 K": 1.37, "400 K": 1.54, "500 K": 1.64, "600 K": 1.7}}, "dielectric_response": {"method": "Perturbation theory in r²SCAN+rVV10 by our DFT code, on a shifted 2×2×2 mesh, with the ions' part from the harmonic modes at Γ. One soft mode can dominate that part in a cell.", "known_error": "These weren't themselves checked against measurements. In 356 oxide cells both constants were a median 2% above those of a method in VASP, whose static constant erred by about 25% against measured oxides. That one was 1.6 to 1.8 times too high for five of nine films with much La or Zr, and only 0.4 to 0.6 of the four highest measured constants, those of Nb₂O₅, SrTa₂O₆, LaLuO₃ and a bismuth borate.", "electronic_dielectric_constant": 3.12, "static_dielectric_constant": 9.92, "mean_born_charges_e": {"Al": 2.87, "Nb": 5.06, "O": -1.93}}, "run_times": ["r²SCAN+rVV10 relaxation, perturbation theory with a field and Allen–Feldman sums in our DFT code (99 atoms): 367 s on 16 vCPUs (AMD EPYC)."]}